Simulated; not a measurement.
{"formula": "BaLa4In5", "space_group": "P4/mmm", "property": "plasma frequency and Fermi velocity", "method": {"name": "r²SCAN", "program": "The DFT code and BoltzTraP2 26.3.1", "known_error": "In our tests on 28 metals, its plasma frequencies missed the measured ones by 13% in the median and were mostly too high, most of all in the magnets Fe and FeSn, at 1.7 and 2.6 times the measured."}, "notes": ["BoltzTraP2 interpolated the bands from 180 irreducible k-points. The sums over the Fermi surface are at 300 K, without spin–orbit coupling. The plasma frequency is Drude's, unscreened. All electrons are taken to have one mean free path λ, which isn't calculated. Correlations that make electrons heavier are left out."], "structure": {"cell": {"a": 4.021, "c": 20.034}, "sites": [["Ba", "1a", 0, 0, 0], ["La", "2g", 0, 0, 0.2086], ["La", "2g", 0, 0, 0.4031], ["In", "1d", 0.5, 0.5, 0.5], ["In", "2h", 0.5, 0.5, 0.1178], ["In", "2h", 0.5, 0.5, 0.3071]], "relaxed_in": "r²SCAN", "starting_structure": "a calculated one from the Alexandria database"}, "values": {"plasma_frequency_eV": 3.17, "rms_fermi_velocity_1e5_m_per_s": 4.75, "resistivity_times_mean_free_path_1e-16_ohm_m2": 29.7, "lowest_plasma_frequency_eV": 2.57, "highest_plasma_frequency_eV": 3.43, "resistivity_times_mean_free_path_along_best_axis_1e-16_ohm_m2": 23.5, "resistivity_times_mean_free_path_along_worst_axis_1e-16_ohm_m2": 63.5}, "ground_state": {"method": "r²SCAN", "program": "dft", "energy_above_hull_meV_per_atom": 32, "magnetic_order": "none"}, "notes_on_the_results": {"notes": ["The plasma frequency is 3.43 eV in the ab plane and 2.57 along c, with a root mean square of 3.17. On their own k-mesh, these sums have 0.55 states per eV and atom at the Fermi level.", "The resistivity times λ is 23.5 × 10⁻¹⁶ Ω m² in the ab plane and 63.5 along c, with a harmonic mean of 29.7."]}, "run_times": {"this_property": ["r²SCAN single point with band energies (10 atoms, 144 k-points, bands at 40 k-points): 24 s on 4 vCPUs (AMD EPYC).", "r²SCAN single point with band energies, 4 runs (10 atoms, 144 k-points): from 12 s (bands at 84 k-points) to 24 s (bands at 320 k-points) on 16 vCPUs (AMD EPYC), summing to 72 s.", "BoltzTraP2, band interpolation and Boltzmann transport, 3 runs (10 atoms, 11 bands): from 5 s (40 irreducible k-points) to 7 s (180 irreducible k-points) on 4 vCPUs (AMD EPYC), summing to 18 s.", "Together these used 22 vCPU-minutes."]}}